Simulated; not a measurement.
{"formula": "Na2Co2MnO6", "space_group": "C2/m", "property": "refractive index and optical absorption", "method": {"name": "r²SCAN+U by independent particles, moved to HSE06's gap, without excitons, local fields, phonons or spin–orbit coupling", "program": "dft", "known_error": "In our test on pyrite, in which so large a shift was set by d levels, this method put the edge of absorption over 1 eV too high."}, "notes": ["In a magnet one shift for all transitions is crude, and those within an ion's own shell, which colour many such crystals, are missing.", "The onsets share the error of HSE06's gap. In our tests on 44 magnetic insulators of 3d metals, HSE06 missed the measured gap, mostly an edge of absorption, by 0.7 eV on average, and was usually too wide.", "Coordinates of k are in the reciprocal axes of the conventional cell.", "The remaining notes are on the crystal's structure and ground state.", "In our tests on oxides, the gap in r²SCAN with a U missed measured ones by 0.5 eV on average, and was about as often too wide as too narrow.", "r²SCAN+U can choose the wrong magnetic order, or give one to a crystal that really has none."], "caution": "Some of these results are doubtful; see the notes after them.", "structure": {"cell": {"a": 4.909, "b": 8.512, "c": 5.642, "beta": 107.43}, "sites": [["Na", "4g", 0, 0.1692, 0], ["Co", "4h", 0, 0.3341, 0.5], ["Mn", "2c", 0, 0, 0.5], ["O", "4i", 0.2651, 0, 0.314], ["O", "8j", 0.2278, 0.1671, 0.6849]], "relaxed_in": "r²SCAN+U (U = 2.3 eV on Co and 1.7 eV on Mn)", "starting_structure": "a guess, made by putting other elements into another crystal's structure, and relaxing or resizing it with learned potentials"}, "values": {"refractive_index_at_long_wavelengths": 2.17, "electronic_permittivity": 4.73, "refractive_index_at_589_nm": 2.27, "refractive_index_at_589_nm_by_polarisation": {"perpendicular to the ab plane": 2.03, "along b": 2.38, "along a": 2.38}, "birefringence_at_long_wavelengths": 0.298, "birefringence_at_589_nm": 0.346, "abbe_number": 16, "onset_of_direct_absorption_at_1_per_μm_eV": 3.77, "onset_above_band_gap_eV": 0.13, "onset_of_direct_absorption_at_10_per_μm_eV": 4.0, "direct_absorption_at_589_nm_per_μm": 0, "efficiency_of_an_ideal_solar_cell_0.5_μm_thick_by_direct_absorption_percent": 0.3}, "ground_state": {"method": "r²SCAN+U", "program": "dft", "energy_above_hull_meV_per_atom": 0, "magnetic_order": "ferromagnetic", "kind_of_order_is_decided_in_this_method": false}, "notes_on_the_results": {"notes": ["The shift to HSE06's gap, of 1.23 eV, is probably set by d or f levels. It would then be false for the other transitions, and this spectrum far from the real one.", "Every transition is moved up by 1.23 eV, which makes the least direct gap 3.76 eV, as in HSE06. The band gap in HSE06 is 3.64 eV, and without phonons nothing is absorbed between the two.", "The transition across r²SCAN+U's least direct gap, at a point near k = (0.2, 0.73, 0.31), is weak: its Kane energy 2|p|²/m is 0.21 eV, as a mean over polarisations. The first transition at that point whose mean Kane energy is 1 eV or more lies 1.16 eV higher.", "Some polarisation reaches 1 per μm at 3.76 eV, and at 3.85 eV all of them do, a spread of 0.08 eV. The first polarisation lies at 51° from c and the last at 35° from c, 86° apart.", "Up to 11 eV, the mean ε₂, smoothed by 0.1 eV, has peaks of 3.3 at 4.3 eV, 7.7 at 5.2 eV and 7.4 at 6.2 eV.", "If this gap lies between the filled and the empty d levels of Co, HSE06 may overstate it, since in pyrite it sets such levels over 1 eV farther apart than GW does (Zhang and Jiang, 2021, Front. Chem. 9, 747972). The onsets would then be too high, and the index too low.", "The remaining notes are on the crystal's structure and ground state.", "The magnetic order is undecided, since the lowest states are too close to rank with confidence.", "The gap depends on the order: in r²SCAN+U and on the same k-points, another state, with opposed spins and no net moment, has a gap that is 0.25 eV wider."]}, "run_times": {"this_property": ["HSE06 single point with band energies (11 atoms, 80 k-points, bands at 8 k-points, spin-polarised): 42 s on 16 vCPUs (Intel Xeon).", "r²SCAN+U single point with independent-particle optics (11 atoms, 384 k-points, 96 bands, k·p interpolation between the k-points, spin-polarised): 56 s on 16 vCPUs (Intel Xeon).", "r²SCAN+U single point with independent-particle optics (11 atoms, 384 k-points, 1 k-point for the optics, 32 empty bands, spin-polarised): 56 s on 16 vCPUs (Intel Xeon).", "Together these used 41 vCPU-minutes."]}}